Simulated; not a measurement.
{"formula": "Cu4PtO5", "space_group": "P2/m", "property": "altermagnetism and spin splitting", "method": {"name": "r²SCAN+U (U = 3 eV on Cu)", "program": "dft", "known_error": "Its classing of a given order agreed with a second analysis for all 137 antiferromagnets in our tests, so it is as sure as the calculated order and structure."}, "notes": ["These values belong to the calculated collinear order, which may well not be the real one, and another order would have others.", "The values leave out spin–orbit coupling.", "The remaining notes are on the crystal's structure and ground state.", "r²SCAN+U can choose the wrong magnetic order, or give one to a crystal that really has none."], "caution": "The crystal's structure or ground state is in some doubt; see the notes after the results.", "structure": {"cell": {"a": 6.008, "b": 2.889, "c": 13.047, "beta": 96.24}, "sites": [["Cu", "1a", 0, 0, 0], ["Cu", "1e", 0.5, 0.5, 0], ["Cu", "2m", 0.2017, 0, 0.797], ["Cu", "2m", 0.4007, 0, 0.5975], ["Cu", "2n", 0.0962, 0.5, 0.404], ["Pt", "2n", 0.2987, 0.5, 0.2025], ["O", "2n", 0.005, 0.5, 0.7445], ["O", "2n", 0.199, 0.5, 0.0496], ["O", "2n", 0.2007, 0.5, 0.5501], ["O", "2n", 0.3968, 0.5, 0.8498], ["O", "2n", 0.3956, 0.5, 0.3559]], "relaxed_in": "r²SCAN+U (U = 3 eV on Cu)", "starting_structure": "a calculated one from the Alexandria database"}, "values": {"is_altermagnet": false, "largest_spin_moment_within_a_sphere_μB": 0.59}, "ground_state": {"method": "r²SCAN+U", "program": "dft", "energy_above_hull_meV_per_atom": 19, "magnetic_order": "antiferromagnetic", "kind_of_order_is_decided_in_this_method": false}, "notes_on_the_results": {"notes": ["In the calculated order, spins are parallel out to 2.87 Å, and opposed in all of the Cu1–Cu1 pairs at 2.89 Å and in all of the Cu2–Cu2 pairs at 2.89 Å. An element's sites are numbered as they come in the structure. The real crystal's pattern can be another.", "It isn't an altermagnet, since a translation takes one spin's atoms to the other's, which makes the two spins' bands the same at every k-point. None of the orders that were searched is one.", "The remaining notes are on the crystal's structure and ground state.", "The magnetic order is undecided, since the lowest states are too close to rank with confidence.", "In its magnetic order, a distortion strains the crystal by up to 0.5% and shifts atoms by up to 0.04 Å, which is averaged out in the structure that is given.", "The crystal comes out as a metal with its U, which suits insulators: a U favours moments, and an order of charges or orbitals that would open a gap can be missed."]}}